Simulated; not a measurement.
{"formula": "Mn4NiPt5", "space_group": "Pmmm", "property": "electric field gradients and quadrupole couplings", "method": {"name": "r²SCAN", "program": "our DFT code", "known_error": "These runs use our DFT code's usual PAW data, as the ground state did."}, "notes": ["The gradients are for atoms at rest. Vzz is the tensor's principal value of largest size. A coupling is the size of eQVzz/h, for the isotope's tabulated quadrupole moment Q (Stone, IAEA, INDC(NDS)-0833, 2021). A site's number counts its element's sites in the structure's order.", "Spin–orbit coupling is left out, which can move the gradients at and beside Pt. In our tests it moved some heavy elements' by next to nothing, and Bi's in Bi₂Se₃ by over half.", "The gradients are those of the magnetic state, whose order, uneven filling of the orbitals or slight distortion can give a site a gradient or an asymmetry that the structure's symmetry forbids. Where it makes a site's atoms differ, the largest is given. An NQR line leaves out the hyperfine field of that order, which would split it.", "The remaining notes are on the crystal's structure and ground state.", "r²SCAN can give a metal moments that are too large, or that the real one lacks, and can choose the wrong order.", "r²SCAN's large moments on Mn made several metals' volumes over 5% too large in our tests."], "caution": "Some of these results are doubtful; see the notes after them.", "structure": {"cell": {"a": 2.807, "b": 3.653, "c": 14.01}, "sites": [["Mn", "2q", 0, 0, 0.193], ["Mn", "2q", 0, 0, 0.3981], ["Ni", "1a", 0, 0, 0], ["Pt", "1h", 0.5, 0.5, 0.5], ["Pt", "2t", 0.5, 0.5, 0.0967], ["Pt", "2t", 0.5, 0.5, 0.2979]], "relaxed_in": "r²SCAN", "starting_structure": "a calculated one from the Alexandria database"}, "values": {"sites": {"Mn1": {"Vzz_1e21_V_per_m2": -1.82, "asymmetry": 0.6, "isotope": "55Mn", "quadrupole_coupling_size_MHz": 14.5, "highest_NQR_line_MHz": 4.11}, "Mn2": {"Vzz_1e21_V_per_m2": -1.73, "asymmetry": 0.09, "isotope": "55Mn", "quadrupole_coupling_size_MHz": 13.8, "highest_NQR_line_MHz": 4.14}, "Ni": {"Vzz_1e21_V_per_m2": 7.87, "asymmetry": 0.83, "isotope": "61Ni", "quadrupole_coupling_size_MHz": 30.8, "highest_NQR_line_MHz": 17.1}, "Pt1": {"Vzz_1e21_V_per_m2": 12.8, "asymmetry": 0.21, "Vzz_axis": "along b"}, "Pt2": {"Vzz_1e21_V_per_m2": 7.66, "asymmetry": 0.51, "Vzz_axis": "along b"}, "Pt3": {"Vzz_1e21_V_per_m2": 14.1, "asymmetry": 0.17, "Vzz_axis": "along b"}}}, "ground_state": {"method": "r²SCAN", "program": "our DFT code", "energy_above_hull_meV_per_atom": 13, "magnetic_order": "antiferromagnetic"}, "notes_on_the_results": {"notes": ["By Löwdin's projections in our DFT code, Pt1's d orbitals hold 9.14 electrons, and dxy + dx²−y² − (dxz + dyz)/2 − dz² is −0.06, with z along the axis of Vzz; Pt2's d orbitals hold 9.07 electrons, and dxy + dx²−y² − (dxz + dyz)/2 − dz² is −0.07, with z along the axis of Vzz; Pt3's d orbitals hold 9.14 electrons, and dxy + dx²−y² − (dxz + dyz)/2 − dz² is −0.06, with z along the axis of Vzz. These counts move charge from anions to cations, so they compare only between sites with like neighbours, and to about 0.03 electron. A positive imbalance makes Vzz more positive, but uneven p orbitals, which aren't counted, often outweigh it.", "The gradient at Pt1, Pt2 and Pt3 is what is left of large parts that cancel.", "The gradient at Ni is less sure than the known error says. In our repeats of gradients over 0.3 × 10²¹ V/m² that passed our other checks, our DFT code's and VASP's sizes differed by over a quarter at 17 of 48 sites of Ni, against 4% of the sites of most other elements.", "At Mn1, Mn2 and Ni, a coarser mesh of k-points may change the gradient by up to a quarter, or by 0.04 × 10²¹ V/m² where it is small.", "We haven't compared a gradient at Pt1, Pt2 and Pt3 with measurement, so the known error doesn't cover it.", "Where the asymmetry is near 1, Vzz's sign and axis say little."]}, "run_times": {"this_property": ["Our DFT code, r²SCAN single point with electric field gradients (20 atoms, 720 k-points, spin-polarised): 2.9 min on 16 vCPUs (Intel Xeon).", "Our DFT code, r²SCAN single point with electric field gradients on a coarser k-mesh as a check (20 atoms, 308 k-points, spin-polarised): 56 s on 16 vCPUs (Intel Xeon).", "Our DFT code, r²SCAN single point (20 atoms, 308 k-points, spin-polarised): 3.4 min on 16 vCPUs (Intel Xeon).", "Together these used 1.9 vCPU-hours."]}}